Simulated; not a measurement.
{"formula": "Na2PdH4", "space_group": "I4/mmm", "property": "relaxed structure and formation energy", "method": {"name": "r²SCAN", "program": "dft", "known_error": "On compounds other than oxides and halides in our tests, it missed measured formation enthalpies by 0.06 eV per atom and volumes by 1.6% on average. Its competing phases and elements may have used any of our builds. Put on one zero, their energies agreed within 0.13 meV per atom in nine of ten, but about one magnetic run in fifty ended in another state."}, "notes": ["A learned potential took the relaxation's first steps, and DFT finished it. No distortion of lower symmetry was looked for, except any that an order of spins or orbitals brings, so the crystal may be unstable against one.", "The hull is built from a list of measured and predicted phases of these elements, in the same method. Most of those were relaxed by a learned potential and then loosely by DFT, which in a few left the potential's cell as it was.", "In our tests the cohesive energies of 22 transition metals missed by 0.4 eV per atom on average, and a compound carries its elements' errors in proportion.", "The formation energy leaves out zero-point energy, which matters with so much hydrogen.", "Through its 8 H, Na shares faces with 2 Na, edges with 4 Na and 4 Pd, and corners with 8 Na. Through its 4 H, Pd shares edges with 8 Na.", "The formation energy is relative to bcc Na, fcc Pd (ferromagnetic in r²SCAN, unlike the real metal; the moments lower that metal by about 10 meV per Pd atom) and H₂ molecules.", "The gap in r²SCAN is typically 20 to 30% too narrow, by our tests."], "structure": {"cell": {"a": 5.274, "c": 6.511}, "sites": [["Na", "4d", 0, 0.5, 0.25], ["Pd", "2a", 0, 0, 0], ["H", "8h", 0.22, 0.22, 0]], "relaxed_in": "r²SCAN", "before_relaxation": {"source": "a calculated one from the Materials Project", "space_group": "I4/mmm", "cell": {"a": 5.274, "c": 6.486}, "sites": [["Na", "4d", 0, 0.5, 0.25], ["Pd", "2a", 0, 0, 0], ["H", "8h", 0.2202, 0.2202, 0]]}}, "values": {"formation_energy_eV_per_atom": -0.315, "energy_above_hull_meV_per_atom": 0, "cohesive_energy_eV_per_atom": 2.54, "band_gap_eV": 2.53, "gap_is_direct": false, "least_direct_gap_eV": 2.65, "density_g_per_cm3": 2.87, "volume_Å3_per_atom": 12.93, "magnetic_order": "none", "dimensions_of_bonding": 3, "is_polar": false, "nearest_neighbours_Å": {"Pd–H": 1.64, "Na–H": 2.49}, "neighbours": {"Na": "8 H at 2.49 Å [distorted NaH₈ cube]", "Pd": "4 H at 1.64 Å [PdH₄ square]", "H": "1 Pd at 1.64 Å and 4 Na at 2.49 Å"}, "shortest_distances_of_other_pairs_Å": {"Na–Pd": 3.1, "Na–Na": 3.26}, "lowest_mixture_of_other_formulas": [{"formula": "NaPdH3", "space_group": "Pm-3m", "share_of_atoms": 0.714, "formation_energy_eV_per_atom": -0.298, "structure_is_from": "Alexandria"}, {"formula": "NaH", "space_group": "Fm-3m", "share_of_atoms": 0.286, "formation_energy_eV_per_atom": -0.288, "structure_is_from": "the Materials Project"}], "energy_above_that_mixture_meV_per_atom": -20}, "notes_on_the_results": {"notes": ["Another structure of this formula, one built by analogy with a form of Rb₂PdH₄, in space group P4_2/mnm, lies 9 meV per atom above the crystal.", "The relaxed crystal is itself among the listed phases, one from the Materials Project, and the Materials Project or the COD lists a sample in its space group.", "No moments survive from a start with parallel spins.", "The band gap is indirect, from the zone-boundary point k = (0, 0, 1) to the zone-boundary point k = (0.5, 0.5, 0.5). The least direct gap lies at the zone-boundary point k = (0, 0, 1). Here k is in the reciprocal axes of the conventional cell."]}, "run_times": {"relaxation_and_ground_state": ["r²SCAN single point, 2 runs (7 atoms): 5 s (5×5×5 k-mesh, spin-polarised) and 5 s (432 k-points) on 4 vCPUs (AMD EPYC).", "r²SCAN relaxation (7 atoms, 5×5×5 k-mesh, 6 steps): 6 s on 4 vCPUs (AMD EPYC).", "r²SCAN single point with band energies, 2 runs (7 atoms, 5×5×5 k-mesh): 4 s (bands at 7 k-points) and 5 s (bands at 66 k-points) on 4 vCPUs (AMD EPYC).", "Together these used 1.7 vCPU-minutes."]}}